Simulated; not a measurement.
{"formula": "LiTl", "space_group": "Pm-3m", "property": "plasma frequency and Fermi velocity", "method": {"name": "r²SCAN", "program": "The DFT code and BoltzTraP2 26.3.1", "known_error": "In our tests on 28 metals, its plasma frequencies missed the measured ones by 13% in the median and were mostly too high, most of all in the magnets Fe and FeSn, at 1.7 and 2.6 times the measured."}, "notes": ["BoltzTraP2 interpolated the bands from 182 irreducible k-points. The sums over the Fermi surface are at 300 K, without spin–orbit coupling. The plasma frequency is Drude's, unscreened. All electrons are taken to have one mean free path λ, which isn't calculated. Correlations that make electrons heavier are left out."], "values": {"plasma_frequency_eV": 8.92, "rms_fermi_velocity_1e5_m_per_s": 13.7, "resistivity_times_mean_free_path_1e-16_ohm_m2": 8.69}, "structure": {"cell": {"a": 3.446}, "sites": [["Li", "1a", 0, 0, 0], ["Tl", "1b", 0.5, 0.5, 0.5]], "relaxed_in": "r²SCAN", "starting_structure": "a measured one from the Crystallography Open Database"}, "ground_state": {"method": "r²SCAN", "program": "dft", "energy_above_hull_meV_per_atom": 0, "magnetic_order": "none"}, "run_times": {"this_property": ["r²SCAN single point with band energies, 3 runs (2 atoms, 1,024 k-points): from 4 s (bands at 320 k-points) to 5 s (bands at 182 k-points) on 4 vCPUs (AMD EPYC), summing to 14 s.", "BoltzTraP2, band interpolation and Boltzmann transport, 2 runs (2 atoms, 2 bands): 5 s (182 irreducible k-points) and 6 s (85 irreducible k-points) on 4 vCPUs (Intel Xeon).", "Together these used 1.7 vCPU-minutes."]}}